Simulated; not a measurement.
{"formula": "Ag2CuSnSe3S", "space_group": "Cm", "property": "electric field gradients and quadrupole couplings", "method": {"name": "r²SCAN+rVV10", "program": "dft", "known_error": "In our tests on 74 crystals, 83 quadrupole couplings of various elements lay typically 10% from the measured ones, and within 25% four times in five, though small ones can be far off."}, "notes": ["The gradients are for atoms at rest. Vzz is the tensor's principal value of largest size. A coupling is the size of eQVzz/h, for the isotope's tabulated quadrupole moment Q (Stone, IAEA, INDC(NDS)-0833, 2021). A site's number counts its element's sites in the structure's order.", "Spin–orbit coupling is left out, which can move the gradients at and beside Sn. In our tests it moved some heavy elements' by next to nothing, and Bi's in Bi₂Se₃ by over half."], "caution": "Some of these results are doubtful; see the notes after them.", "structure": {"cell": {"a": 7.797, "b": 7.992, "c": 7.308, "beta": 122.24}, "sites": [["Ag", "4b", 0, 0.2336, 0], ["Cu", "2a", 0.4792, 0, 0.4807], ["Sn", "2a", 0.9932, 0, 0.4888], ["Se", "2a", 0.6059, 0, 0.2463], ["Se", "4b", 0.1088, 0.2664, 0.7221], ["S", "2a", 0.1392, 0, 0.2648]], "relaxed_in": "r²SCAN+rVV10", "starting_structure": "a calculated one from the Open Quantum Materials Database"}, "values": {"sites": {"Ag": {"Vzz_1e21_V_per_m2": -4.93, "asymmetry": 0.63}, "Cu": {"Vzz_1e21_V_per_m2": 1.47, "asymmetry": 0.78, "Vzz_axis": "at 70° to its shortest bond (to S)", "isotope": "63Cu", "quadrupole_coupling_size_MHz": 7.8, "highest_NQR_line_MHz": 4.27}, "Sn": {"Vzz_1e21_V_per_m2": -0.9, "asymmetry": 0.86}, "Se1": {"Vzz_1e21_V_per_m2": 25.2, "asymmetry": 0.02}, "Se2": {"Vzz_1e21_V_per_m2": 23.5, "asymmetry": 0.08}, "S": {"Vzz_1e21_V_per_m2": 10.4, "asymmetry": 0.2, "isotope": "33S", "quadrupole_coupling_size_MHz": 17.4, "highest_NQR_line_MHz": 8.76}}}, "ground_state": {"method": "r²SCAN+rVV10", "program": "dft", "energy_above_hull_meV_per_atom": 48, "magnetic_order": "none"}, "notes_on_the_results": {"notes": ["By Löwdin's projections, Cu's d orbitals hold 9.70 electrons, and dxy + dx²−y² − (dxz + dyz)/2 − dz² is +0.02, with z along the axis of Vzz. These counts move charge from anions to cations, so they compare only between sites with like neighbours, and to about 0.03 electron. A positive imbalance makes Vzz more positive, but uneven p orbitals, which aren't counted, often outweigh it.", "At Ag, Sn, Se1, Se2 and S, a coarser mesh of k-points may change the gradient by up to a quarter, or by 0.04 × 10²¹ V/m² where it is small.", "Where the asymmetry is near 1, Vzz's sign and axis say little."]}, "run_times": {"this_property": ["r²SCAN+rVV10 single point with electric field gradients, 2 runs (8 atoms): 34 s (972 k-points) and 61 s (2,025 k-points) on 16 vCPUs (AMD EPYC).", "r²SCAN+rVV10 single point (8 atoms, 512 k-points): 34 s on 16 vCPUs (AMD EPYC).", "Together these used 34 vCPU-minutes."]}}